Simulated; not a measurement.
{"formula": "SrMgB2O5", "space_group": "P2_1/c", "property": "large polarons", "method": {"name": "r²SCAN, by Fröhlich's model and Feynman's solution of it, from the band masses, the Born charges and the vibrations at Γ", "program": "dft", "known_error": "In our tests on six simple semiconductors and halides, the electrons' coupling lay within 20% of the value that follows from measurements in five (listed by Devreese, arXiv:cond-mat/0004497) and was half of it in CuCl (whose measured phonon we took from memory), and holes, edges of d or f bands and compounds of Pb, Bi or Po weren't tested."}, "notes": ["Masses are in electron masses, at the polar phonons' energy from each band edge, and α is the Fröhlich coupling. The model leaves out short-range forces, which can trap a carrier whatever its α.", "Here k is in the reciprocal vectors of the cell that is given.", "The remaining notes are on the crystal's structure and ground state.", "The gap in r²SCAN is typically 20 to 30% too narrow, by our tests."], "values": {"electron_frohlich_coupling": 2.72, "electron_polaron_binding_meV": 166, "electron_polaron_mass_m_e": 0.89, "hole_frohlich_coupling": 10.6, "hole_polaron_binding_meV": null, "hole_polaron_mass_m_e": null, "mean_longitudinal_polar_phonon_meV": 58}, "structure": {"cell": {"a": 6.466, "b": 5.333, "c": 12.036, "beta": 102.59}, "sites": [["Sr", "4e", 0.1852, 0.1097, 0.1905], ["Mg", "4e", 0.347, 0.5857, 0.3945], ["B", "4e", 0.183, 0.0904, 0.4325], ["B", "4e", 0.3558, 0.6334, 0.1172], ["O", "4e", 0.1281, 0.1817, 0.8845], ["O", "4e", 0.1514, 0.6226, 0.8699], ["O", "4e", 0.2849, 0.082, 0.5493], ["O", "4e", 0.3774, 0.6036, 0.2303], ["O", "4e", 0.3978, 0.6493, 0.5666]], "relaxed_in": "r²SCAN", "starting_structure": "a calculated one from the Materials Project"}, "ground_state": {"method": "r²SCAN", "program": "dft", "energy_above_hull_meV_per_atom": 0, "magnetic_order": "none"}, "notes_on_the_results": {"notes": ["ε∞ is 2.76 and ε₀ is 7.93, and 1/ε∞ − 1/ε₀, as a mean over directions, is 0.236. The longitudinal polar modes that screen most lie between 23 and 180 meV. One mean stands for them only roughly.", "Electrons, at Γ: the conductivity mass is 0.50, and α uses ⟨√m⟩² = 0.50. Summed over the polar modes, α is 2.72, and with a mean phonon of 59 meV the length √(ħ/2mω) is 11.4 Å. The polaron is bound by 166 meV, and its mass is 0.89.", "Holes, at the zone-boundary point k = (0.5, 0, 0): the conductivity mass is 6.0, and α uses ⟨√m⟩² = 7.5. Summed over the polar modes, α is 10.64, and with a mean phonon of 57 meV the length √(ħ/2mω) is 3.0 Å. The polaron is bound by 854 meV, and its mass is 1700. With the band's anisotropy, the coupling adds to the polaron's mass, to first order, as α = 14.99 would in a round band. By direction and band, the masses run from about 2.5 to 61 or more, so one mass stands for them only roughly. The polaron's binding and mass count as no value, since so strongly coupled a carrier may well trap itself and hop, which a large polaron's model doesn't describe. Many carriers would lie further from the edge than the band was followed, so the conductivity mass and the polaron's mass are rough.", "Each band within 0.12 eV of an edge is calculated out to 0.4 Å⁻¹ from it, and interpolated smoothly between the calculated directions. The conductivity mass is from the carriers' mean squared speed in those bands, by Boltzmann's weights. Their kT is set to two fifths of the phonons' energy, so that a parabolic band's current would be carried at that energy.", "For the coupling and the range of masses, a band is taken as a parabola in each direction, which understates α and the polaron's mass where it flattens further out. Where it doesn't reach the phonons' energy, the parabola is fitted where it comes nearest to that, and is rough. In the coupling, a split-off band counts by its Boltzmann factor at 300 K, or is left out if it's over 0.04 eV away and flat in some direction. A polaron's mass is the conductivity mass times the factor that Feynman's whole solution gives for the ellipsoid that best fits its band."]}, "run_times": {"this_property": ["r²SCAN DFPT Γ-point phonons, permittivity and Born charges with their ground state (36 atoms, 24 k-points, further k-points of its own for the field's response): 1.8 min on 16 vCPUs (AMD EPYC).", "r²SCAN single point with band energies, 2 runs (36 atoms, 24 k-points, bands at 105 k-points): 21 to 25 s each on 16 vCPUs (AMD EPYC).", "Together these used 41 vCPU-minutes."]}}